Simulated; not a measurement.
{"formula": "Y8RhGe3Te4", "space_group": "R-3m", "property": "optical response and colour of a metal", "method": {"name": "r²SCAN+rVV10", "program": "dft", "known_error": "In our tests on 21 metals, its reflectance near 633 nm missed the measured one by 4 percentage points in the median, but by 19 to 28 in copper, TiN and AuAl₂, and in an earlier test by 38 in VN."}, "notes": ["The spectrum is that of independent particles, without local fields or spin–orbit coupling. The free electrons' damping isn't calculated, but taken as 0.1 eV. The transitions between bands are smeared by 0.1 eV, and their lifetimes, which would smooth peaks and dips, are left out.", "A reflectance is a flat surface's at normal incidence, and the colour is that of its mirror reflection in daylight. They and ε are means over polarisations. The film is free-standing and has that mean ε, and the sunlight is AM1.5G. The sphere is far smaller than the wavelength, and a value for a range is a mean over photon energy.", "The lowest plasmon is taken as the first energy at which ε₁ rises through zero with an ε₂ under 2, or under 5 if that zero is sharp. The strongest peak of energy loss can lie far higher. Over 8 eV ε₁ often grazes zero, so the plasmon can be many eV wide, and another zero could have counted. Its energy hasn't been tested against measurement."], "values": {"unscreened_plasma_energy_of_free_electrons_eV": 1.92, "polarisation_of_plasmon_and_onset": "none, as they are those of the mean ε", "lowest_plasmon_eV": 14.95, "interband_onset_eV": null, "reflectance_percent": {"450 nm": 38, "550 nm": 36, "633 nm": 40, "650 nm": 40}, "permittivity_at_633_nm": {"ε1": 6.6, "ε2": 12}, "interband_ε2": {"0.5 eV": 12, "0.75 eV": 12, "1 eV": 10, "1.25 eV": 13, "1.5 eV": 14, "2 eV": 11, "3 eV": 11, "5 eV": 9.6}, "colour_CIELAB": {"L*": 67, "a*": 5, "b*": 0, "C*": 5}, "sunlight_absorbed_by_an_opaque_piece_percent": 60, "daylight_through_a_10_nm_film_percent": 39, "width_of_hyperbolic_range_eV": 0.0, "absorption_of_a_small_sphere_in_water_um2_per_um3": {"400 to 700 nm": 14, "700 to 1350 nm": 5.1}, "mean_interband_ε2_from_800_to_2500_nm": 12}, "structure": {"cell": {"a": 8.399, "c": 21.259}, "sites": [["Y", "6c", 0, 0, 0.2596], ["Y", "18h", 0.165, 0.835, 0.0717], ["Rh", "3a", 0, 0, 0], ["Ge", "9e", 0.5, 0, 0], ["Te", "3b", 0, 0, 0.5], ["Te", "9d", 0.5, 0, 0.5]], "relaxed_in": "r²SCAN+rVV10", "starting_structure": "a calculated one from the Alexandria database"}, "ground_state": {"method": "r²SCAN+rVV10", "program": "dft", "energy_above_hull_meV_per_atom": 61, "magnetic_order": "none"}, "notes_on_the_results": {"notes": ["The mean ε₁ first rises through zero at 0.47 eV, but with an ε₂ of 16 that is too damped to count as a plasmon. The lowest zero that is sharp, or has little loss, is the plasmon at 14.95 eV.", "Up to 8 eV, the mean ε₂ of the transitions between bands has a local peak of 14 at 1.4 eV. It is already over 1 at 0.3 eV, the lowest energy that is looked at, so no onset is given. A clear window, in which it stays under 1 just above the plasmon, is looked for only where the plasmon lies under 5 eV.", "At 633 nm, depending on the polarisation, it reflects 42% across c and 37% along c, a contrast of 5 points.", "The absorption of a small sphere of it in water has no strong, clear peak between 0.5 and 5 eV, but rises to 45 μm² per μm³ by 5 eV. The sphere's plasmon needs ε₁ near −3.5 and a small ε₂.", "From 5.22 eV to 5.48 eV, ε₁ is negative for one polarisation and positive for another, and that is the widest of several such stretches. But to count as hyperbolic it has to be larger in size than ε₂ in both, and no such range is 0.05 eV wide. Within that stretch it comes nearest at 5.34 eV, where ε is −0.36 + 9.6i across c and 0.32 + 8.4i along c."]}, "run_times": {"this_property": ["r²SCAN+rVV10 single point with independent-particle optics (16 atoms, 162 k-points, 81-point k-mesh for the optics, 271 bands, k·p interpolation between the k-points): 46 s on 16 vCPUs (AMD EPYC)."]}}